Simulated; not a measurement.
{"material": "amorphous Si₆₇La₂₀Al₁₃ oxide", "nominal_atomic_percent": {"Al": 4.59, "La": 7.05, "O": 64.73, "Si": 23.63}, "how_its_cells_were_made": "The learned potential PET-MAD-S 1.6 cooled 6 melts of about 102 atoms (starting temperature 3900 to 4100 K) at 86 to 91 K/ps, with its pressure corrected to DFT's, to 45% of their starting temperature, and then to 300 K in a few ps. VASP, in r²SCAN+rVV10 without spin, then relaxed each glass's atoms and volume at 0 K. Springs kept the hot anions from pairing. So fast a quench leaves more disorder than a real glass has, and the composition may really crystallise or unmix.", "cell": "Number 1 of 6. One cell's values scatter about the glass's.", "atoms_in_the_cell": {"Al": 5, "La": 7, "O": 66, "Si": 24}, "structure": {"method": "A learned potential's quench, last relaxed in r²SCAN+rVV10 by our DFT code.", "cubic_cell_side_angstrom": 11.538, "positions_angstrom": {"Al": [[3.04, 9.63, 1.08], [9.88, 0.98, 6.03], [0.86, 7.65, 5.9], [8.42, 9.53, 10.69], [5.13, 3.62, 6.33]], "La": [[0.28, 9.79, 3.04], [7.97, 11.14, 2.44], [0.47, 3.74, 10.85], [0.96, 3.68, 7.36], [5.94, 10.05, 5.57], [11.31, 9.92, 8.52], [9.07, 3.91, 8.74]], "O": [[8.03, 9.81, 0.78], [10.12, 10.35, 10.54], [1.55, 8.84, 6.96], [6.44, 7.47, 5.96], [2.9, 2.06, 2.98], [11.18, 5.35, 4.45], [4.48, 3.0, 4.83], [2.17, 2.15, 0.56], [8.98, 3.95, 4.27], [10.99, 8.48, 5.29], [2.72, 0.38, 10.33], [10.57, 11.08, 1.59], [8.6, 7.93, 10.1], [3.25, 6.55, 2.52], [3.62, 7.36, 10.1], [2.46, 1.6, 5.6], [0.94, 11.17, 4.59], [4.29, 7.32, 7.49], [6.74, 3.13, 6.79], [0.23, 0.78, 11.14], [3.13, 9.12, 2.76], [7.16, 2.91, 0.11], [4.68, 5.21, 9.09], [4.81, 2.9, 10.23], [4.98, 5.29, 5.97], [1.08, 4.95, 2.24], [11.29, 2.81, 8.96], [6.96, 0.46, 6.15], [0.89, 6.28, 7.07], [10.66, 7.91, 8.04], [4.0, 3.17, 7.61], [6.14, 0.65, 11.03], [6.89, 1.38, 8.69], [9.42, 1.32, 4.36], [1.98, 11.06, 1.24], [11.17, 3.01, 3.2], [1.66, 7.62, 4.33], [6.26, 10.39, 3.53], [2.37, 3.88, 9.44], [2.79, 9.83, 8.89], [4.84, 2.06, 1.17], [7.54, 10.46, 9.49], [8.14, 6.63, 7.8], [6.14, 7.39, 9.35], [8.94, 1.81, 7.22], [11.13, 5.36, 9.17], [1.05, 7.46, 9.61], [8.46, 8.81, 6.14], [5.0, 11.1, 9.03], [10.1, 10.78, 6.46], [8.79, 2.43, 2.12], [10.18, 4.38, 6.65], [3.79, 10.25, 6.28], [1.91, 8.49, 0.34], [4.13, 9.96, 11.31], [1.84, 3.86, 4.56], [9.73, 3.58, 11.34], [4.23, 7.62, 4.79], [11.53, 1.6, 6.19], [7.82, 5.33, 9.93], [2.01, 5.94, 0.11], [9.11, 1.05, 11.52], [9.52, 10.01, 3.95], [3.45, 4.22, 1.45], [1.54, 11.33, 7.23], [8.82, 6.32, 5.32]], "Si": [[7.31, 1.65, 7.12], [3.4, 2.61, 1.56], [7.68, 6.82, 9.41], [9.59, 2.66, 3.51], [0.11, 6.71, 8.48], [4.93, 6.84, 6.06], [9.76, 9.51, 5.44], [3.1, 7.75, 3.62], [2.16, 7.35, 10.78], [9.76, 5.0, 5.24], [1.78, 0.62, 0.08], [10.37, 0.01, 0.09], [4.68, 6.81, 9.01], [8.71, 2.57, 0.48], [3.96, 3.76, 9.11], [3.73, 10.67, 9.94], [8.01, 7.26, 6.34], [2.6, 10.02, 7.26], [1.22, 0.59, 5.83], [6.46, 0.07, 9.54], [0.55, 4.29, 3.63], [2.49, 5.49, 1.61], [5.74, 2.19, 11.34], [3.0, 2.63, 4.49]]}}, "density": {"method": "The volume that VASP's r²SCAN+rVV10 gave after the learned potential's quench.", "known_error": "It was 4% from the measured density (root mean square) in 45 oxide glasses and dense films.", "g_per_cm3": 3.07}, "thermal_conductivity": {"method": "Calculated by the harmonic theory of Allen and Feldman, in r²SCAN+rVV10 without spin, by our plane-wave PAW DFT code. That relaxed the cell's atoms again at its volume, to 0.003 eV/Å, and found its force constants by perturbation theory, at 500 eV and Γ. They were interpolated to 4×4×4 wavevectors, with the long-ranged forces of the Born charges. A mode's diffusivity sums its couplings to the others by the heat flux, and we gave that sum's delta function a Gaussian's standard deviation of 1.4 meV, which is four spacings of the lower half of the modes. The modes have Bose–Einstein statistics, and the structure is frozen at every temperature. Anharmonicity, the long free paths of sound waves, any electrons' heat and a film's interfaces are left out.", "known_error": "It usually reads low, and it failed its check on films. For about 55 bulk oxide glasses at room temperature, it gave a median 0.8 of the measured value, and 0.65 to 1.1 for eight in ten. About a quarter of those were measured as diffusivities, which we multiplied by our own heat capacities. For 19 oxide and nitride films the median was 0.8 too, but that range was 0.5 to 1.6, and it predicted the changes between one laboratory's films no better than assuming none. In–Zn and In–Ga–Zn oxides read 0.45 to 0.75, and no oxide of Hf or Zr could be checked. Other temperatures are nearly unchecked, and the cold values can be much lower still, as Si₃N₄'s was at 100 K.", "at_300_k_w_per_m_k": 0.742, "along_x_y_and_z_at_300_k_w_per_m_k": [0.788, 0.663, 0.775], "by_temperature_w_per_m_k": {"100 K": 0.369, "150 K": 0.511, "200 K": 0.613, "250 K": 0.686, "300 K": 0.742, "400 K": 0.818, "500 K": 0.865, "600 K": 0.896}}, "dielectric_response": {"method": "Perturbation theory in r²SCAN+rVV10 by our DFT code, on a shifted 2×2×2 mesh, with the ions' part from the harmonic modes at Γ. One soft mode can dominate that part in a cell.", "known_error": "These weren't themselves checked against measurements. In 356 oxide cells both constants were a median 2% above those of a method in VASP, whose static constant erred by about 25% against measured oxides. That one was 1.6 to 1.8 times too high for five of nine films with much La or Zr, and only 0.4 to 0.6 of the four highest measured constants, those of Nb₂O₅, SrTa₂O₆, LaLuO₃ and a bismuth borate.", "electronic_dielectric_constant": 2.51, "static_dielectric_constant": 6.65, "mean_born_charges_e": {"Al": 2.72, "La": 3.71, "O": -1.77, "Si": 3.22}}, "run_times": ["r²SCAN+rVV10 relaxation, perturbation theory with a field and Allen–Feldman sums in our DFT code (102 atoms): 476 s on 16 vCPUs (AMD EPYC)."]}